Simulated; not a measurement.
{"formula": "C9H12N4O", "space_group": "P-1", "property": "effective masses", "method": {"name": "r²SCAN+rVV10 without spin–orbit coupling or phonons, as the bare bands' conductivity masses, averaged over each edge's carriers at 300 K", "program": "The DFT code and BoltzTraP2 26.3.1"}, "notes": ["A carrier's mass is the harmonic mean over directions.", "The distance to the next band is the least at one k-point, among the states within 0.1 eV of the edge.", "Coordinates of k are in the reciprocal axes of the conventional cell.", "The remaining notes are on the crystal's structure and ground state.", "In a crystal of molecules, the gap in r²SCAN+rVV10 was typically 35 to 45% narrower than by G₀W₀ in our tests."], "caution": "Some of these results are doubtful; see the notes after them.", "structure": {"cell": {"a": 7.069, "b": 7.887, "c": 8.611, "alpha": 88.92, "beta": 75.75, "gamma": 72.89}, "sites": [["C", "2i", 0.0115, 0.2268, 0.2114], ["C", "2i", 0.0256, 0.7274, 0.9538], ["C", "2i", 0.0636, 0.0396, 0.6705], ["C", "2i", 0.1087, 0.6741, 0.3718], ["C", "2i", 0.134, 0.8431, 0.3187], ["C", "2i", 0.2506, 0.6281, 0.9399], ["C", "2i", 0.3262, 0.8666, 0.2713], ["C", "2i", 0.3441, 0.775, 0.6867], ["C", "2i", 0.3861, 0.7363, 0.851], ["H", "2i", 0.0204, 0.6507, 0.7159], ["H", "2i", 0.0192, 0.1489, 0.9722], ["H", "2i", 0.0749, 0.3497, -0.0119], ["H", "2i", 0.1636, 0.381, 0.5164], ["H", "2i", 0.1695, 0.1491, 0.2022], ["H", "2i", 0.2773, 0.5991, 0.0586], ["H", "2i", 0.2926, 0.4999, 0.8729], ["H", "2i", 0.3189, 0.1169, 0.668], ["H", "2i", 0.3559, 0.8617, 0.9186], ["H", "2i", 0.3771, 0.6503, 0.6171], ["H", "2i", 0.4379, 0.8514, 0.6176], ["H", "2i", 0.4524, 0.3364, 0.1658], ["O", "2i", 0.2396, 0.5369, 0.3929], ["N", "2i", 0.0951, 0.3078, 0.6014], ["N", "2i", 0.1267, 0.8707, 0.7054], ["N", "2i", 0.2033, 0.1293, 0.6104], ["N", "2i", 0.493, 0.8738, 0.23]], "relaxed_in": "r²SCAN+rVV10", "starting_structure": "a measured one from the Crystallography Open Database"}, "values": {"electron_mass_mₑ": 2.8, "electron_masses_by_direction_mₑ": {"at 4° from a": 1.0, "at 18° from [01−1]": 13, "at 17° from [1−1−1]": 22}, "electron_density_of_states_mass_mₑ": 5.1, "effective_density_of_conduction_states_at_300_K_per_cm3": 2.9e+20, "conduction_bottom_at": "zone-boundary point k = (0, 0.5, −0.5)", "distance_to_the_next_conduction_band_eV": 0.0, "hole_mass_mₑ": 6.4, "hole_masses_by_direction_mₑ": {"at 15° from b": 3.5, "at 26° from [1−11]": 7.3, "at 17° from the normal to the ab plane": 21}, "hole_density_of_states_mass_mₑ": 7.6, "effective_density_of_valence_states_at_300_K_per_cm3": 5.2e+20, "valence_top_at": "near k = (0.49, 0.57, 0.29)", "distance_to_the_next_valence_band_eV": 0.15}, "ground_state": {"method": "r²SCAN+rVV10", "program": "dft", "energy_above_hull_meV_per_atom": 203, "magnetic_order": "none"}, "notes_on_the_results": {"notes": ["The remaining notes are on the crystal's structure and ground state.", "Its volume ends 6% smaller than in the measured structure from which it began. The calculation leaves out thermal and zero-point expansion."], "on_the_method": {"known_error": "We have no test on crystals of molecules or on bands as narrow as its holes', whose masses depend strongly on the functional, and whose real carriers often hop as small polarons."}}, "run_times": {"this_property": ["r²SCAN+rVV10 single point with band energies, 6 runs (52 atoms, 24 k-points): from 3 s (bands at 1 k-point) to 47 s (bands at 320 k-points) on 16 vCPUs, summing to 2.4 min.", "BoltzTraP2, band interpolation and Boltzmann transport (52 atoms, 4 bands, 595 irreducible k-points): 5 s on 4 vCPUs (AMD EPYC).", "Together these used 39 vCPU-minutes."]}}